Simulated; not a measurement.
{"formula": "AgCoSe2", "space_group": "P2_1/m", "property": "orbital make-up of the electronic states", "method": {"name": "r²SCAN, with Löwdin's projections of the states", "program": "our DFT code", "known_error": "In our tests on 61 crystals, our DFT code and VASP agreed within 0.05 eV on a centre and 1 point on a share nine times in ten, but another choice of orbitals often changes a share by 10 to 60% of itself, and typically moves a centre by 0.1 eV, or by 0.3 for an early metal's d and 0.7 for a metal's p."}, "notes": ["Our DFT code projects the states on free atoms' orbitals, made orthogonal by Löwdin's method, and our own script averages over energy, so counts and shares are approximate.", "A shell's centre is the mean energy of the middle 80% of its filled states, over all its element's atoms, and its marks are the means around their 10% and 90% points. Its count includes its share of the bonds, so a formally empty shell has one too.", "Energies are from the Fermi level, and states are counted down to −12 eV, or −17 for Se 4p. A shell may have gaps between its marks, so its centre is a mean and needn't be a level. Weight in a distant band can pull a mark far out, and the centre too.", "Densities of states are of both spins, and are converged to about 5%, except beside narrow peaks and in dips. Those at the Fermi level are averaged over about 0.1 eV, so beside a steep edge they take in its tail.", "The rest of the states lies in shells that aren't named, such as most elements' outer s, or in no orbital, as between the atoms. Most metals' empty p shells aren't projected on, so their neighbours' counts and shares take in part of that weight.", "These states are calculated without spin–orbit coupling, which would split Se 4p.", "The remaining notes are on the crystal's structure and ground state.", "r²SCAN puts Cu's and Ag's filled d levels too high, so such a compound's gap is typically 0.6 to 1.1 eV too narrow, and can close."], "structure": {"cell": {"a": 6.129, "b": 3.531, "c": 7.7, "beta": 105.29}, "sites": [["Ag", "2e", 0.2092, 0.25, 0.0014], ["Co", "2e", 0.7505, 0.25, 0.4968], ["Se", "2e", 0.1343, 0.25, 0.6649], ["Se", "2e", 0.3594, 0.25, 0.3377]], "relaxed_in": "r²SCAN", "starting_structure": "a calculated one from the Alexandria database"}, "values": {"filled_shells": {"Ag 4d": {"electrons_per_atom": 9.8, "centre_eV": -4.51, "lower_mark_eV": -5.5, "upper_mark_eV": -3.4}, "Co 3d": {"electrons_per_atom": 7.7, "centre_eV": -1.98, "lower_mark_eV": -4.1, "upper_mark_eV": -1.0}, "Se 4p": {"electrons_per_atom": 4.5, "centre_eV": -3.84, "lower_mark_eV": -6.3, "upper_mark_eV": -1.2}}, "states_at_the_fermi_level_per_eV_per_atom": 0.037, "mean_states_per_eV_per_atom_in_ranges_from_the_fermi_level": {"−1.5 to 0 eV": 0.77, "−0.3 to 0 eV": 0.13, "0 to 0.3 eV": 0.074, "0 to 1.5 eV": 0.45}, "shares_at_the_fermi_level_percent": {"Se 4p": 64, "Co 3d": 23, "Ag 4d": 3, "the rest": 11}, "states_at_the_fermi_level_per_eV_per_atom_of_its_element": {"Ag 4d": 0.004, "Co 3d": 0.034, "Se 4p": 0.047}}, "ground_state": {"method": "r²SCAN", "program": "our DFT code", "energy_above_hull_meV_per_atom": 14, "magnetic_order": "none"}, "notes_on_the_results": {"notes": ["Within 1.5 eV of the Fermi level the density of states, per eV and atom and averaged over about 0.1 eV, is highest (2.27) at the lower end of that range. Within 1.5 eV of the Fermi level it is lowest (0.028) at +0.05 eV."]}, "run_times": {"this_property": ["Our DFT code, r²SCAN single point with density of states (8 atoms, 160 k-points, 1,881-point k-mesh for the density of states): 42 s on 16 vCPUs (Intel Xeon)."]}}